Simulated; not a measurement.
{"formula": "AsCl11", "space_group": "P-1", "property": "effective masses", "method": {"name": "r²SCAN+rVV10 without spin–orbit coupling or phonons, as the bare bands' conductivity masses, averaged over each edge's carriers at 300 K", "program": "The DFT code and BoltzTraP2 26.3.1", "known_error": "We have no test on bands as narrow as its holes', whose masses depend strongly on the functional, and whose real carriers often hop as small polarons, while in our tests the electrons' masses of 12 semiconductors were 8% off HSE06's."}, "notes": ["A carrier's mass is the harmonic mean over directions.", "The distance to the next band is the least at one k-point, among the states within 0.1 eV of the edge.", "Coordinates of k are in the reciprocal axes of the conventional cell.", "The remaining notes are on the crystal's structure and ground state.", "DFT overbinds the Cl₃⁻ ion. In our test of the free ion, Cl⁻ and Cl₂ bind by 1.07 eV in CCSD(T), but by 1.50 in r²SCAN and 1.29 in HSE06. So a crystal that holds it can seem more stable than it is, by about that difference for each ion. In our tests on three salts of Br₃⁻ and I₃⁻, which are measured from the solid halogens, r²SCAN and HSE06 differed by under 0.1 eV, against 0.6 to 0.7 for those of F₃⁻.", "The gap of a halide in r²SCAN+rVV10 is typically 25 to 35% too narrow, by our tests."], "caution": "Some of these results are doubtful; see the notes after them.", "structure": {"cell": {"a": 6.567, "b": 7.347, "c": 6.837, "alpha": 88.83, "beta": 69.03, "gamma": 87.51}, "sites": [["As", "1a", 0, 0, 0], ["Cl", "1g", 0, 0.5, 0.5], ["Cl", "2i", 0.1072, 0.7065, 0.9563], ["Cl", "2i", 0.2117, 0.0375, 0.1885], ["Cl", "2i", 0.2847, 0.0665, 0.6892], ["Cl", "2i", 0.3419, 0.4271, 0.2683], ["Cl", "2i", 0.4815, 0.3406, 0.7189]], "relaxed_in": "r²SCAN+rVV10", "starting_structure": "a calculated one from the Open Quantum Materials Database"}, "values": {"electron_mass_mₑ": 1.9, "electron_masses_by_direction_mₑ": {"at 18° from [01−1]": 1.4, "at 11° from [011]": 1.7, "at 6° from a": 3.8}, "electron_density_of_states_mass_mₑ": 2.8, "effective_density_of_conduction_states_at_300_K_per_cm3": 1.2e+20, "conduction_bottom_at": "near k = (0.19, 0.14, 0.08)", "distance_to_the_next_conduction_band_eV": 0.66, "hole_mass_mₑ": 10, "hole_masses_by_direction_mₑ": {"at 23° from a": 7.2, "at 20° from [110]": 8.0, "at 2° from the normal to the ab plane": 30}, "hole_density_of_states_mass_mₑ": 12, "effective_density_of_valence_states_at_300_K_per_cm3": 1e+21, "valence_top_at": "near k = (0.44, −0.46, 0.06)", "distance_to_the_next_valence_band_eV": 0.08}, "ground_state": {"method": "r²SCAN+rVV10", "program": "dft", "energy_above_hull_meV_per_atom": 71, "magnetic_order": "none"}, "notes_on_the_results": {"notes": ["HSE06 puts the valence top at zone-boundary point k = (0.5, 0.5, 0), so the holes' masses may differ from these.", "The remaining notes are on the crystal's structure and ground state.", "The crystal's relaxation moved far from the starting structure."]}, "run_times": {"this_property": ["r²SCAN+rVV10 single point with band energies, 5 runs (12 atoms, 36 k-points): from 4 s (bands at 91 k-points) to 12 s (bands at 320 k-points) on 16 vCPUs, summing to 37 s.", "r²SCAN+rVV10 single point with band energies (12 atoms, 36 k-points, bands at 2 k-points): 15 s on 4 vCPUs (Intel Xeon).", "BoltzTraP2, band interpolation and Boltzmann transport (12 atoms, 5 bands, 610 irreducible k-points): 6 s on 4 vCPUs (AMD EPYC).", "Together these used 11 vCPU-minutes."]}}